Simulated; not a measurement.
{"formula": "ScS", "space_group": "Fm-3m", "property": "surface energy and work function", "of": {"face": "(1 1 1)", "termination": "half a plane of Sc, with S at 1.50 Å beneath it as cut"}, "method": {"name": "r²SCAN on a slab", "program": "dft", "known_error": "In our r²SCAN tests, work functions were 0.2 eV too low on average and up to 0.7 (37 faces of 16 crystals), and five elements' mean surface energies within 21% of measurement; compounds' are untested."}, "notes": ["The surface stress is rough: in our test on one face of a metal, it went from 0.8 to 1.9 N/m with the mesh and the thickness.", "The cut leaves half of one plane on each side, and a face that ends in a whole plane can have very different values.", "The cut breaks 42.6 Sc–Sc (3.68 Å) and 25.5 Sc–S (2.60 Å) bonds per nm², for the two new faces together.", "The slab is bare and stoichiometric. A learned potential (PET-OMat) chose its cut and starting positions, from which r²SCAN relaxed it. A reconstruction may have been missed, and no other thickness was tried.", "The remaining notes are on the crystal's structure and ground state.", "A real form can lie above another if it is made at high pressure or temperature. DFT can also misrank two forms, as r²SCAN puts rutile above anatase, and hcp Co above bcc."], "caution": "The crystal's structure or ground state is in some doubt; see the notes after the results.", "values": {"surface_energy_J_per_m2": 1.49, "work_function_eV": 3.19, "tensile_surface_stress_averaged_over_directions_N_per_m": 0.2, "outer_atoms_move_out_from_slab_middle_A": {"Sc": -0.33}}, "structure": {"cell": {"a": 5.209}, "sites": [["Sc", "4a", 0, 0, 0], ["S", "4b", 0.5, 0.5, 0.5]], "relaxed_in": "r²SCAN", "starting_structure": "a calculated one from the Materials Project", "slab": {"atoms": 20, "thickness_A": 15.0, "surface_cell": {"a": 3.68, "b": 6.38, "gamma": 90.0}}}, "ground_state": {"method": "r²SCAN", "program": "dft", "energy_above_hull_meV_per_atom": 16, "magnetic_order": "none"}, "notes_on_the_results": {"notes": ["Another cut of this face gives 1.41 J/m², as the mean of its two sides.", "Another cut of this face gives 1.28 J/m².", "The remaining notes are on the crystal's structure and ground state.", "The crystal lies 16 meV per atom above another structure of this formula, one built by analogy with a form of ScTe, in space group P6_3/mmc."]}, "run_times": {"this_property": ["The learned potential PET-OMat, first guess at the structure, which DFT may not use (2 atoms): 7 s on 4 vCPUs (AMD EPYC).", "The learned potential PET-OMat, screening and relaxations of candidate slabs, 3 runs (at most 112 atoms): from 17 s (1 face) to 38 s (7 faces) on 16 vCPUs (AMD EPYC), summing to 75 s.", "r²SCAN relaxation in a fixed cell, 6 runs (cell with vacuum): from 7 s (10 atoms, 100 k-points, 3 steps) to 78 s (20 atoms, 60 k-points, 4 steps) on 16 vCPUs, summing to 3.5 min.", "r²SCAN single point, 7 runs: from 9 s (2 atoms, 4,950 k-points) to 36 s (4 atoms, 3,168 k-points) on 4 vCPUs (AMD EPYC), summing to 2.2 min.", "r²SCAN single point, 4 runs (cell with vacuum): from 8 s (16 atoms, 165 k-points) to 49 s (32 atoms, 88 k-points) on 16 vCPUs, summing to 98 s.", "Together these used 1.9 vCPU-hours.", "These runs were for 6 cuts of its faces together."]}}